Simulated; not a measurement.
{"formula": "Ti4Co7Ge6", "space_group": "Im-3m", "property": "plasma frequency and Fermi velocity", "method": {"name": "r²SCAN", "program": "The DFT code and BoltzTraP2 26.3.1", "known_error": "In our tests on 28 metals, its plasma frequencies missed the measured ones by 13% in the median and were mostly too high, most of all in the magnets Fe and FeSn, at 1.7 and 2.6 times the measured."}, "notes": ["BoltzTraP2 interpolated the bands from 145 irreducible k-points. The sums over the Fermi surface are at 300 K, without spin–orbit coupling, averaged over magnetic domains. The plasma frequency is Drude's, unscreened. All electrons are taken to have one mean free path λ, which isn't calculated. Correlations that make electrons heavier are left out.", "These are the figures of the magnetic order that is given, and can change much with that order.", "The remaining notes are on the crystal's structure and ground state.", "r²SCAN puts the magnetic metals Cr, Fe and Co too low in energy beside many of their compounds, so one that has been made can seem unstable, most of all where that element is among its competing phases.", "r²SCAN can give a metal moments that are too large, or that the real one lacks, and can choose the wrong order."], "caution": "The crystal's structure or ground state is in some doubt; see the notes after the results.", "structure": {"cell": {"a": 7.613}, "sites": [["Ti", "8c", 0.25, 0.25, 0.25], ["Co", "2a", 0, 0, 0], ["Co", "12d", 0.25, 0, 0.5], ["Ge", "12e", 0.3117, 0, 0]], "relaxed_in": "r²SCAN", "starting_structure": "a calculated one from the Materials Project"}, "values": {"plasma_frequency_eV": 1.22, "rms_fermi_velocity_1e5_m_per_s": 1.16, "resistivity_times_mean_free_path_1e-16_ohm_m2": 41.5, "spin_polarisation_of_current_percent": 93}, "ground_state": {"method": "r²SCAN", "program": "dft", "energy_above_hull_meV_per_atom": 30, "magnetic_order": "ferrimagnetic"}, "notes_on_the_results": {"notes": ["The mean plasma frequency is 1.20 eV for the majority spin and 0.22 eV for the minority spin, which add in squares. In these sums the two spins have 0.53 and 0.02 states per eV and atom, with root-mean-square velocities of 1.16 and 1.07 × 10⁵ m/s. With one relaxation time, the current's spin polarisation is 93%, in favour of the majority spin.", "The remaining notes are on the crystal's structure and ground state.", "In its magnetic order, a distortion strains the crystal by up to 0.3% and shifts atoms by up to 0.02 Å, which is averaged out in the structure that is given."]}, "run_times": {"this_property": ["r²SCAN single point with band energies, 3 runs (17 atoms, 500 k-points, spin-polarised): from 53 s (bands at 64 k-points) to 2.3 min (bands at 320 k-points) on 16 vCPUs (AMD EPYC), summing to 4.7 min.", "BoltzTraP2, band interpolation and Boltzmann transport, 2 runs (17 atoms): 4 s (12 bands, 64 irreducible k-points) and 4 s (13 bands, 145 irreducible k-points) on 4 vCPUs (AMD EPYC).", "Together these used 75 vCPU-minutes."]}}